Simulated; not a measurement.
{"formula": "C12H12N6O2", "space_group": "P2_1/c", "property": "spin–orbit splittings at the band edges", "method": {"name": "r²SCAN with spin–orbit coupling", "program": "dft", "known_error": "In our tests on 11 semiconductors with no atom heavier than tellurium, r²SCAN's split-off energies were typically 5% under the measured ones (in Carrier and Wei, arXiv:cond-mat/0403409), while its gaps are usually too narrow, and its spin splittings have had only one test against measurement (Sakano et al., arXiv:1205.3005)."}, "notes": ["The bands, and so the gap, were made self-consistent with spin–orbit coupling, with no atom moved.", "The crystal has an inversion, which with time reversal keeps every level twofold, so no band's spins are split.", "Coordinates of k are in the reciprocal axes of the conventional cell.", "The remaining notes are on the crystal's structure and ground state.", "In a crystal of molecules, the gap in r²SCAN+rVV10 was typically 35 to 45% narrower than by G₀W₀ in our tests."], "structure": {"cell": {"a": 4.687, "b": 16.303, "c": 8.327, "beta": 113.86}, "sites": [["C", "4e", 0.0613, 0.0875, 0.1752], ["C", "4e", 0.081, 0.5359, 0.485], ["C", "4e", 0.0945, 0.0882, 0.6393], ["C", "4e", 0.198, 0.7162, 0.7945], ["C", "4e", 0.2245, 0.1339, 0.7948], ["C", "4e", 0.3344, 0.6709, 0.9477], ["H", "4e", 0.0964, 0.5913, 0.2577], ["H", "4e", 0.091, 0.1498, 0.1353], ["H", "4e", 0.2169, 0.0369, 0.6137], ["H", "4e", 0.3168, 0.7313, 0.2696], ["H", "4e", 0.286, 0.0634, 0.2638], ["H", "4e", 0.5638, 0.687, 0.0447], ["O", "4e", 0.4919, 0.6181, 0.5726], ["N", "4e", 0.083, 0.1977, 0.8279], ["N", "4e", 0.1866, 0.6073, 0.9805], ["N", "4e", 0.3506, 0.549, 0.6098]], "relaxed_in": "r²SCAN+rVV10", "starting_structure": "a measured one from the Crystallography Open Database"}, "values": {"r²SCAN_gap_without_the_coupling_eV": 3.04, "r²SCAN_gap_with_the_coupling_eV": 3.04, "valence_top_at": "near k = (0.35, 0, −0.65)", "conduction_bottom_at": "zone-boundary point k = (0.5, 0, 0)", "valence_spin_splitting_meV": 0, "valence_spin_splitting_coefficient_α_eV_Å": 0, "conduction_spin_splitting_meV": 0, "conduction_spin_splitting_coefficient_α_eV_Å": 0}, "ground_state": {"method": "r²SCAN+rVV10", "program": "dft", "energy_above_hull_meV_per_atom": 353, "magnetic_order": "none"}, "notes_on_the_results": {"notes": ["Without the coupling, neither edge is a threefold level that lies clear of the other bands, so no split-off energy is given.", "The remaining notes are on the crystal's structure and ground state.", "Its volume ends 9% smaller than in the measured structure from which it began. The calculation leaves out thermal and zero-point expansion."]}, "run_times": {"this_property": ["r²SCAN single point, 2 runs (64 atoms): 7 s (16 k-points) and 22 s (72 k-points) on 16 vCPUs (Intel Xeon).", "r²SCAN single point with band energies, 3 runs (64 atoms, 16 k-points): from 8 s (bands at 10 k-points) to 21 s (bands at 52 k-points) on 16 vCPUs (Intel Xeon), summing to 46 s.", "r²SCAN+SOC single point with band energies (64 atoms, 16 k-points, with a search for the band edges over many further k-points): 29 s on 16 vCPUs (Intel Xeon).", "Together these used 28 vCPU-minutes."]}}